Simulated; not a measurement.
{"material": "an amorphous solid of 5.0% Li₂O, 95.0% GeO₂ by moles", "nominal_atomic_percent": {"Ge": 31.67, "Li": 3.33, "O": 65.0}, "how_its_cells_were_made": "The learned potential PET-MAD-S 1.6 cooled 6 melts of about 100 atoms (starting temperature 3500 to 4000 K) at 97 to 110 K/ps, with its pressure corrected to DFT's, to 45% of their starting temperature, and then to 300 K in a few ps. VASP, in r²SCAN+rVV10 without spin, then relaxed each glass's atoms and volume at 0 K. Springs kept the hot anions from pairing. So fast a quench leaves more disorder than a real glass has, and the composition may really crystallise or unmix.", "cell": "Number 3 of 6. One cell's values scatter about the glass's.", "atoms_in_the_cell": {"Ge": 31, "Li": 4, "O": 64}, "structure": {"method": "A learned potential's quench, last relaxed in r²SCAN+rVV10 by our DFT code.", "cubic_cell_side_angstrom": 11.725, "positions_angstrom": {"Ge": [[11.17, 11.71, 3.33], [0.94, 6.18, 10.13], [9.58, 8.62, 8.22], [3.23, 5.73, 0.7], [1.1, 7.03, 5.64], [2.16, 10.45, 10.69], [5.1, 3.83, 4.27], [1.31, 2.07, 1.52], [2.49, 11.53, 7.42], [5.1, 10.49, 0.59], [6.21, 1.4, 11.49], [2.76, 7.64, 2.94], [8.59, 3.51, 0.92], [5.5, 6.19, 8.04], [5.59, 7.57, 1.7], [4.08, 2.85, 1.52], [8.33, 1.41, 3.35], [7.06, 8.91, 8.76], [0.53, 9.23, 1.39], [9.69, 7.24, 5.48], [3.08, 4.19, 8.66], [1.32, 1.16, 5.62], [2.29, 4.08, 5.52], [0.92, 8.82, 8.38], [5.7, 0.16, 8.62], [5.96, 11.24, 3.27], [6.37, 1.22, 5.68], [11.35, 3.6, 11.28], [7.44, 8.41, 3.85], [6.77, 6.1, 5.72], [1.77, 1.74, 10.12]], "Li": [[10.65, 8.44, 3.18], [4.46, 7.76, 5.25], [7.95, 5.39, 2.98], [10.14, 6.45, 0.58]], "O": [[4.59, 10.88, 2.25], [8.83, 2.87, 2.58], [5.68, 11.49, 4.96], [0.04, 1.13, 2.19], [11.32, 7.37, 4.77], [7.13, 7.26, 2.51], [6.79, 0.92, 2.64], [2.76, 0.16, 5.63], [5.23, 2.53, 5.42], [7.93, 1.7, 5.04], [0.81, 10.36, 0.09], [8.53, 6.03, 5.03], [4.51, 7.89, 3.09], [1.37, 2.74, 4.9], [4.52, 5.15, 9.06], [4.92, 6.29, 6.38], [4.65, 1.58, 0.53], [6.41, 4.97, 4.4], [1.7, 10.01, 7.27], [3.79, 10.72, 11.22], [8.71, 5.18, 1.21], [3.54, 4.57, 4.39], [3.38, 4.03, 0.41], [7.15, 2.77, 0.23], [0.1, 7.54, 9.52], [2.74, 2.28, 2.5], [1.83, 0.06, 9.55], [6.5, 7.83, 5.2], [11.33, 5.32, 10.95], [2.45, 6.08, 2.25], [9.12, 8.54, 4.35], [11.64, 0.36, 4.95], [6.52, 11.44, 0.17], [0.29, 2.65, 9.96], [6.34, 10.4, 9.29], [5.67, 8.84, 0.53], [7.11, 5.7, 7.43], [4.1, 11.54, 8.1], [5.32, 3.44, 2.58], [7.05, 9.89, 3.09], [9.79, 2.89, 11.52], [2.2, 8.9, 1.9], [8.53, 8.34, 9.65], [3.13, 2.67, 9.54], [1.31, 1.2, 7.4], [1.61, 5.06, 8.95], [9.43, 0.07, 3.23], [11.01, 9.61, 8.26], [11.6, 10.09, 2.84], [5.92, 1.44, 9.77], [11.18, 7.91, 1.39], [2.16, 9.06, 9.67], [8.11, 9.23, 7.34], [1.93, 1.3, 0.08], [2.41, 7.73, 4.65], [4.92, 6.22, 0.82], [9.97, 7.24, 7.18], [6.67, 0.82, 7.32], [5.74, 7.76, 8.8], [1.08, 5.31, 5.57], [2.29, 6.54, 11.21], [0.57, 3.58, 1.03], [1.36, 7.48, 7.26], [3.13, 3.73, 6.99]]}}, "density": {"method": "The volume that VASP's r²SCAN+rVV10 gave after the learned potential's quench.", "known_error": "It was 4% from the measured density (root mean square) in 45 oxide glasses and dense films.", "g_per_cm3": 3.4}, "thermal_conductivity": {"method": "Calculated by the harmonic theory of Allen and Feldman, in r²SCAN+rVV10 without spin, by our plane-wave PAW DFT code. That relaxed the cell's atoms again at its volume, to 0.003 eV/Å, and found its force constants by perturbation theory, at 500 eV and Γ. They were interpolated to 4×4×4 wavevectors, with the long-ranged forces of the Born charges. A mode's diffusivity sums its couplings to the others by the heat flux, and we gave that sum's delta function a Gaussian's standard deviation of 1.1 meV, which is four spacings of the lower half of the modes. The modes have Bose–Einstein statistics, and the structure is frozen at every temperature. Anharmonicity, the long free paths of sound waves, any electrons' heat and a film's interfaces are left out.", "known_error": "It usually reads low, and it failed its check on films. For about 55 bulk oxide glasses at room temperature, it gave a median 0.8 of the measured value, and 0.65 to 1.1 for eight in ten. About a quarter of those were measured as diffusivities, which we multiplied by our own heat capacities. For 19 oxide and nitride films the median was 0.8 too, but that range was 0.5 to 1.6, and it predicted the changes between one laboratory's films no better than assuming none. In–Zn and In–Ga–Zn oxides read 0.45 to 0.75, and no oxide of Hf or Zr could be checked. Other temperatures are nearly unchecked, and the cold values can be much lower still, as Si₃N₄'s was at 100 K.", "at_300_k_w_per_m_k": 0.531, "along_x_y_and_z_at_300_k_w_per_m_k": [0.539, 0.553, 0.5], "by_temperature_w_per_m_k": {"100 K": 0.329, "150 K": 0.417, "200 K": 0.47, "250 K": 0.505, "300 K": 0.531, "400 K": 0.563, "500 K": 0.583, "600 K": 0.595}}, "dielectric_response": {"method": "Perturbation theory in r²SCAN+rVV10 by our DFT code, on a shifted 2×2×2 mesh, with the ions' part from the harmonic modes at Γ. One soft mode can dominate that part in a cell.", "known_error": "These weren't themselves checked against measurements. In 356 oxide cells both constants were a median 2% above those of a method in VASP, whose static constant erred by about 25% against measured oxides. That one was 1.6 to 1.8 times too high for five of nine films with much La or Zr, and only 0.4 to 0.6 of the four highest measured constants, those of Nb₂O₅, SrTa₂O₆, LaLuO₃ and a bismuth borate.", "electronic_dielectric_constant": 2.55, "static_dielectric_constant": 5.34, "mean_born_charges_e": {"Ge": 3.23, "Li": 1.08, "O": -1.63}}, "run_times": ["r²SCAN+rVV10 relaxation, perturbation theory with a field and Allen–Feldman sums in our DFT code (99 atoms): 789 s on 16 vCPUs (AMD EPYC)."]}